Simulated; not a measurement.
{"formula": "CuAu", "space_group": "P4/mmm", "property": "surface energy and work function", "of": {"face": "(1 0 1)", "termination": "CuAu, with CuAu at 2.23 Å beneath it as cut"}, "method": {"name": "r²SCAN on a slab", "program": "dft", "known_error": "In our r²SCAN tests, work functions were 0.2 eV too low on average and up to 0.7 (37 faces of 16 crystals), and five elements' mean surface energies within 21% of measurement; compounds' are untested."}, "notes": ["The surface stress is rough: in our test on one face of a metal, it went from 0.8 to 1.9 N/m with the mesh and the thickness.", "The cut breaks 30.7 Cu–Au (2.69 Å), 7.7 Au–Au (2.86 Å) and 7.7 Cu–Cu (2.86 Å) bonds per nm², for the two new faces together.", "The slab is bare and stoichiometric. A learned potential (PET-OMat) chose its cut and starting positions, from which r²SCAN relaxed it. A reconstruction may have been missed, and no other thickness was tried.", "The values leave out spin–orbit coupling."], "structure": {"cell": {"a": 2.864, "c": 3.543}, "sites": [["Cu", "1a", 0, 0, 0], ["Au", "1d", 0.5, 0.5, 0.5]], "relaxed_in": "r²SCAN", "starting_structure": "a measured one from the Crystallography Open Database", "slab": {"atoms": 14, "thickness_A": 15.6, "surface_cell": {"a": 2.86, "b": 4.56, "gamma": 90.0}}}, "values": {"surface_energy_J_per_m2": 1.12, "work_function_eV": 4.97, "tensile_surface_stress_averaged_over_directions_N_per_m": 2.8, "outer_atoms_move_out_from_slab_middle_A": {"Au": 0.05, "Cu": -0.07}}, "ground_state": {"method": "r²SCAN", "program": "dft", "energy_above_hull_meV_per_atom": 0, "magnetic_order": "none"}, "run_times": {"this_property": ["The learned potential PET-OMat, first guess at the structure, which DFT may not use (2 atoms): 16 s on 4 vCPUs (Intel Xeon).", "The learned potential PET-OMat, screening and relaxations of candidate slabs, 3 runs (at most 112 atoms): from 15 s (1 face) to 78 s (12 faces) on 16 vCPUs (AMD EPYC), summing to 1.8 min.", "r²SCAN relaxation in a fixed cell, 5 runs (cell with vacuum): from 38 s (10 atoms, 143 k-points, 3 steps) to 2.4 min (16 atoms, 91 k-points, 8 steps) on 16 vCPUs, summing to 7.3 min.", "r²SCAN relaxation in a fixed cell (8 atoms, 169 k-points, cell with vacuum, 3 steps): 49 s on 4 vCPUs (AMD EPYC).", "r²SCAN single point, 4 runs (cell with vacuum): from 39 s (14 atoms, 228 k-points) to 50 s (20 atoms, 152 k-points) on 16 vCPUs, summing to 2.9 min.", "r²SCAN single point, 7 runs: from 6 s (2 atoms, 19×19×19 k-mesh) to 69 s (10 atoms, 304 k-points, cell with vacuum) on 4 vCPUs, summing to 3.2 min.", "Together these used 3.5 vCPU-hours.", "These runs were for 6 cuts of its faces together."]}}